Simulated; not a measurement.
{"formula": "Y2Ir2Ga3", "space_group": "C2/m", "property": "plasma frequency and Fermi velocity", "method": {"name": "r²SCAN", "program": "The DFT code and BoltzTraP2 26.3.1", "known_error": "In our tests on 28 metals, its plasma frequencies missed the measured ones by 13% in the median and were mostly too high, most of all in the magnets Fe and FeSn, at 1.7 and 2.6 times the measured."}, "notes": ["BoltzTraP2 interpolated the bands from 466 irreducible k-points. The sums over the Fermi surface are at 300 K, without spin–orbit coupling. The plasma frequency is Drude's, unscreened. All electrons are taken to have one mean free path λ, which isn't calculated. Correlations that make electrons heavier are left out."], "values": {"plasma_frequency_eV": 4.11, "rms_fermi_velocity_1e5_m_per_s": 5.23, "resistivity_times_mean_free_path_1e-16_ohm_m2": 16.4, "lowest_plasma_frequency_eV": 3.54, "highest_plasma_frequency_eV": 4.62, "resistivity_times_mean_free_path_along_best_axis_1e-16_ohm_m2": 14.3, "resistivity_times_mean_free_path_along_worst_axis_1e-16_ohm_m2": 20.4}, "structure": {"cell": {"a": 10.069, "b": 4.137, "c": 6.932, "beta": 114.18}, "sites": [["Y", "4i", 0.3514, 0, 0.2291], ["Ir", "4i", 0.3654, 0, 0.7981], ["Ga", "2a", 0, 0, 0], ["Ga", "4i", 0.1357, 0, 0.4445]], "relaxed_in": "r²SCAN", "starting_structure": "a calculated one from the Alexandria database"}, "ground_state": {"method": "r²SCAN", "program": "dft", "energy_above_hull_meV_per_atom": 39, "magnetic_order": "none"}, "notes_on_the_results": {"notes": ["The plasma frequency is 4.62 eV along b, 4.10 at 2° from c and 3.54 at 2° from the normal to the bc plane, with a root mean square of 4.11. On their own k-mesh, these sums have 0.45 states per eV and atom at the Fermi level.", "The resistivity times λ is 14.3 × 10⁻¹⁶ Ω m² along b, 15.8 at 7° from c and 20.4 at 7° from the normal to the bc plane, with a harmonic mean of 16.4."]}, "run_times": {"this_property": ["r²SCAN single point with band energies, 3 runs (7 atoms, 400 k-points): from 9 s (bands at 144 k-points) to 13 s (bands at 320 k-points) on 16 vCPUs (AMD EPYC), summing to 33 s.", "BoltzTraP2, band interpolation and Boltzmann transport, 2 runs (7 atoms, 5 bands): 7 s (144 irreducible k-points) and 8 s (466 irreducible k-points) on 4 vCPUs (AMD EPYC).", "Together these used 9.8 vCPU-minutes."]}}